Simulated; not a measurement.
{"material": "amorphous Ga₀.₆Y₀.₄O₁.₅ on SiGe", "family": "amorphous insulators on silicon, germanium and other cubic channels", "design": {"channel": "SiGe", "host": "Ga", "guest": "Y", "share": 0.4, "nitrogen": 0}, "what": "one periodic stack of amorphous Ga₀.₆Y₀.₄O₁.₅ and SiGe(001), with two interfaces", "formula": "Ga31Y21Ge44O94Si44", "method": "A stack is periodic, with two abrupt interfaces on SiGe(001), and has no native oxide, interlayer, hydrogen or fixed charge. The insulator has just enough extra anions to take the electrons of the faces' cut bonds. The channel is an unstrained, ordered cell of eight atoms, and not a random alloy. The insulator was melted and quenched between the faces by the learned potential PET-MAD, with every mass set to 25 u, under restraints that keep the channel whole, its back bonds free of anions, the anions apart and the film unpolarised. Then r²SCAN relaxed it for up to about eight steps at one k-point, with the channel's inner planes held, and lined up the two sides by the potentials at their atoms. The insulator's edges are medians over 6 cells of the glass alone, which PET-MAD quenched and r²SCAN relaxed. They are from PBE0 with 1/ε∞ of exact exchange, in one snapshot of PET-MAD's zero-point and 300 K vibrations. The channel's edges are HSE06's at r²SCAN's lattice, with the valence edge raised as spin–orbit coupling raises r²SCAN's. The code is our DFT code, but for the channel's lattice and spin–orbit shift and the glass's ε∞, which are VASP's.", "check_against_measurements": {"summary": "This method failed its check, against internal photoemission from one group on 12 channels and photoemission from seven groups on silicon. Between channels, a change in the insulator's conduction edge over the channel's valence edge was 0.68 eV off (root mean square), where 0.5 was allowed and predicting no change gives 0.70. A change of insulator was 0.69 eV off for electrons, against 0.64, and 0.87 for holes, against 0.92. Without silica, both were about twice as far off as predicting no change. Against internal photoemission, the conduction edges of insulators other than silica lay 0.5 eV too low on silicon, on average, and 0.5 eV too high on germanium. Barriers for holes were 0.7 eV too high on average, and Al₂O₃'s and HfO₂'s on silicon 0.9 to 2.3 eV too high. Nine of the alloy channels weren't compared, SiGe among them. The channel's gap, which the barrier for electrons subtracts, is unchecked, as are the density, the permittivity and the bonds.", "properties": {}}, "caveats": ["The potential feels no long-range field, and it sets where the ions near the interface end up, and so the interface's dipole. Melting eight pairs again in r²SCAN moved their mean barriers by up to 0.7 eV, and the standard errors leave that out.", "A stack has a gap if r²SCAN gives it over 0.3 eV at its one k-point. The others are averaged in, and the mean is unsound if they are the majority.", "By our own rule, a cell is partly crystallised if its cations' strongest Bragg peak is over half a perfect crystal's. Glassy ones have 0.15 to 0.4 of it, and some lie between.", "The hybrid's gaps of these glasses can miss those of real films by about 2 eV either way. Silica's is 9.9 eV against a measured 8.9 (Afanas'ev and Stesmans, 2000)."], "this_stack": {"electron_barrier_ev": 0.665, "hole_barrier_ev": 3.764, "r2scan_gap_at_one_k_point_ev": 0.396}, "mean_of_all_stacks": {"electron_barrier_ev": 0.778, "hole_barrier_ev": 3.65, "percent_with_a_gap": 100.0}, "partly_crystallised": false, "strongest_bragg_peak_of_the_cations": 0.264, "mean_atom_of_the_channel_faces": {"bonds_to_insulator_anions": 2.125, "bonds_to_insulator_cations": 0.0, "bonds_along_the_face": 0.0, "share_with_under_four_bonds": 0.062}, "largest_force_left_ev_angstrom": 0.072, "quench_ps": 14.1, "structure_from_learned_potential": {"lattice_angstrom": [[11.106, 0.0, 0.0], [0.0, 11.106, 0.0], [0.0, 0.0, 31.937]], "sites_fractional": [["Si", 0.0491, 0.0279, 0.4363], ["Ge", 0.2621, 0.2352, 0.4323], ["Si", 0.0639, 0.515, 0.4536], ["Ge", 0.2362, 0.747, 0.4396], ["Si", 0.5466, 0.0064, 0.4546], ["Ge", 0.7488, 0.2342, 0.4371], ["Si", 0.5541, 0.52, 0.431], ["Ge", 0.7644, 0.7259, 0.4246], ["Si", 0.1252, 0.3809, 0.3962], ["Ge", 0.4047, 0.1096, 0.3926], ["Si", 0.1337, 0.8806, 0.3903], ["Ge", 0.3852, 0.6233, 0.3953], ["Si", 0.6392, 0.374, 0.3883], ["Ge", 0.8927, 0.1206, 0.3939], ["Si", 0.6238, 0.8806, 0.3954], ["Ge", 0.9113, 0.6035, 0.3888], ["Si", 0.0059, 0.2552, 0.3499], ["Ge", 0.2566, 0.0079, 0.3479], ["Si", 0.0079, 0.7546, 0.3476], ["Ge", 0.2502, 0.5023, 0.3502], ["Si", 0.5068, 0.2507, 0.3481], ["Ge", 0.7499, 0.0031, 0.35], ["Si", 0.5038, 0.7533, 0.3502], ["Ge", 0.7573, 0.5056, 0.3461], ["Si", 0.1223, 0.125, 0.3043], ["Ge", 0.3778, 0.375, 0.3043], ["Si", 0.1223, 0.625, 0.3043], ["Ge", 0.3778, 0.875, 0.3043], ["Si", 0.6223, 0.125, 0.3043], ["Ge", 0.8778, 0.375, 0.3043], ["Si", 0.6223, 0.625, 0.3043], ["Ge", 0.8778, 0.875, 0.3043], ["Si", 0.0027, 0.0, 0.2608], ["Ge", 0.2472, 0.25, 0.2608], ["Si", 0.0027, 0.5, 0.2608], ["Ge", 0.2472, 0.75, 0.2608], ["Si", 0.5027, 0.0, 0.2608], ["Ge", 0.7472, 0.25, 0.2608], ["Si", 0.5027, 0.5, 0.2608], ["Ge", 0.7472, 0.75, 0.2608], ["Si", 0.1223, 0.375, 0.2173], ["Ge", 0.3778, 0.125, 0.2173], ["Si", 0.1223, 0.875, 0.2173], ["Ge", 0.3778, 0.625, 0.2173], ["Si", 0.6223, 0.375, 0.2173], ["Ge", 0.8778, 0.125, 0.2173], ["Si", 0.6223, 0.875, 0.2173], ["Ge", 0.8778, 0.625, 0.2173], ["Si", 0.0027, 0.25, 0.1739], ["Ge", 0.2472, 0.0, 0.1739], ["Si", 0.0027, 0.75, 0.1739], ["Ge", 0.2472, 0.5, 0.1739], ["Si", 0.5027, 0.25, 0.1739], ["Ge", 0.7472, 0.0, 0.1739], ["Si", 0.5027, 0.75, 0.1739], ["Ge", 0.7472, 0.5, 0.1739], ["Si", 0.1223, 0.125, 0.1304], ["Ge", 0.3778, 0.375, 0.1304], ["Si", 0.1223, 0.625, 0.1304], ["Ge", 0.3778, 0.875, 0.1304], ["Si", 0.6223, 0.125, 0.1304], ["Ge", 0.8778, 0.375, 0.1304], ["Si", 0.6223, 0.625, 0.1304], ["Ge", 0.8778, 0.875, 0.1304], ["Si", 0.994, 0.0074, 0.0882], ["Ge", 0.2513, 0.2488, 0.085], ["Si", 0.9982, 0.5009, 0.0858], ["Ge", 0.2435, 0.7556, 0.0873], ["Si", 0.4998, 0.0028, 0.0862], ["Ge", 0.7395, 0.256, 0.083], ["Si", 0.5008, 0.4995, 0.0875], ["Ge", 0.7484, 0.7491, 0.087], ["Si", 0.1186, 0.374, 0.0436], ["Ge", 0.3824, 0.1251, 0.0387], ["Si", 0.1052, 0.8763, 0.0466], ["Ge", 0.3784, 0.6288, 0.0473], ["Si", 0.5989, 0.3754, 0.0381], ["Ge", 0.8787, 0.1331, 0.0416], ["Si", 0.6219, 0.8761, 0.0455], ["Ge", 0.8735, 0.626, 0.0409], ["Si", 0.0191, 0.2386, 0.9978], ["Ge", 0.2136, 0.0167, 0.0046], ["Si", 0.992, 0.7594, 0.999], ["Ge", 0.224, 0.5309, 0.0061], ["Si", 0.4819, 0.2546, 0.9866], ["Ge", 0.761, 0.9874, 0.0006], ["Si", 0.5121, 0.7393, 0.0049], ["Ge", 0.7168, 0.5234, 0.9984], ["O", 0.5736, 0.1255, 0.6443], ["Ga", 0.0773, 0.7596, 0.7715], ["O", 0.6361, 0.9367, 0.4905], ["Ga", 0.7846, 0.357, 0.823], ["O", 0.6375, 0.8932, 0.8246], ["O", 0.2636, 0.5534, 0.8715], ["Ga", 0.8878, 0.403, 0.9215], ["Ga", 0.7121, 0.1149, 0.6761], ["O", 0.2627, 0.5182, 0.9519], ["O", 0.642, 0.9426, 0.5847], ["O", 0.1419, 0.344, 0.8055], ["O", 0.1792, 0.7624, 0.624], ["O", 0.7092, 0.4721, 0.7458], ["O", 0.264, 0.6317, 0.5432], ["O", 0.8404, 0.9594, 0.5436], ["O", 0.9107, 0.4487, 0.8031], ["O", 0.8252, 0.7948, 0.6946], ["O", 0.3257, 0.3931, 0.5654], ["O", 0.6054, 0.6432, 0.981], ["Ga", 0.1245, 0.5445, 0.5392], ["O", 0.93, 0.9145, 0.8762], ["O", 0.6857, 0.6162, 0.8391], ["O", 0.3454, 0.7689, 0.6991], ["O", 0.4314, 0.0306, 0.4853], ["Y", 0.2583, 0.1225, 0.9121], ["O", 0.5036, 0.4604, 0.902], ["O", 0.9448, 0.3018, 0.9615], ["O", 0.4261, 0.6938, 0.8081], ["O", 0.8737, 0.8704, 0.9933], ["O", 0.2543, 0.1382, 0.5549], ["Y", 0.0751, 0.515, 0.835], ["O", 0.6486, 0.6257, 0.4435], ["Ga", 0.0037, 0.0131, 0.5343], ["Ga", 0.4039, 0.9211, 0.708], ["O", 0.7373, 0.7849, 0.9034], ["O", 0.8702, 0.5423, 0.6666], ["Y", 0.8203, 0.7652, 0.8371], ["O", 0.9348, 0.3131, 0.6291], ["O", 0.6241, 0.1359, 0.4553], ["O", 0.7523, 0.018, 0.7213], ["O", 0.0128, 0.4863, 0.9009], ["O", 0.1239, 0.1449, 0.9799], ["O", 0.8992, 0.7993, 0.6152], ["Ga", 0.8638, 0.8713, 0.928], ["O", 0.4158, 0.0058, 0.9055], ["O", 0.2357, 0.7947, 0.8896], ["Y", 0.9991, 0.2654, 0.7685], ["Y", 0.6218, 0.6225, 0.9041], ["Ga", 0.9562, 0.1492, 0.6222], ["O", 0.3364, 0.0459, 0.6801], ["Ga", 0.5288, 0.8152, 0.791], ["O", 0.0802, 0.4041, 0.5663], ["Y", 0.6024, 0.9528, 0.8916], ["O", 0.6123, 0.7463, 0.7455], ["O", 0.0933, 0.8145, 0.7152], ["Ga", 0.6668, 0.5725, 0.5811], ["O", 0.4611, 0.9472, 0.7617], ["Ga", 0.8141, 0.6908, 0.6497], ["O", 0.5923, 0.2145, 0.9576], ["Ga", 0.6879, 0.8655, 0.7152], ["Ga", 0.2013, 0.2871, 0.5747], ["O", 0.8001, 0.2477, 0.4906], ["O", 0.5493, 0.2227, 0.7372], ["Ga", 0.8633, 0.6211, 0.5196], ["O", 0.9963, 0.9772, 0.4798], ["O", 0.1655, 0.5636, 0.688], ["Y", 0.3679, 0.4783, 0.5069], ["Y", 0.6095, 0.2897, 0.8927], ["O", 0.1963, 0.2401, 0.6299], ["Ga", 0.09, 0.871, 0.862], ["O", 0.6198, 0.3523, 0.8219], ["O", 0.6652, 0.4222, 0.6176], ["O", 0.0993, 0.9257, 0.5693], ["O", 0.5057, 0.5604, 0.5643], ["O", 0.1478, 0.1287, 0.4498], ["Ga", 0.3496, 0.692, 0.8591], ["O", 0.9906, 0.7667, 0.9464], ["Y", 0.9669, 0.9623, 0.7072], ["Ga", 0.5941, 0.2629, 0.602], ["O", 0.3844, 0.4141, 0.7989], ["O", 0.3671, 0.294, 0.9583], ["O", 0.9487, 0.5025, 0.4867], ["Y", 0.1215, 0.6388, 0.9208], ["Y", 0.3607, 0.7266, 0.5885], ["O", 0.4702, 0.7568, 0.894], ["Ga", 0.4254, 0.4628, 0.6049], ["O", 0.3262, 0.279, 0.4827], ["O", 0.229, 0.9555, 0.9537], ["Y", 0.8891, 0.5532, 0.741], ["O", 0.3876, 0.9196, 0.6037], ["Ga", 0.7981, 0.9251, 0.5994], ["O", 0.3209, 0.1389, 0.8013], ["Ga", 0.3442, 0.4282, 0.9114], ["Y", 0.6799, 0.1129, 0.5273], ["Y", 0.1026, 0.39, 0.6663], ["O", 0.5547, 0.8872, 0.6769], ["O", 0.8281, 0.045, 0.6398], ["O", 0.5169, 0.1963, 0.5522], ["O", 0.8041, 0.3239, 0.8799], ["Y", 0.5535, 0.52, 0.792], ["O", 0.994, 0.1544, 0.565], ["Y", 0.2732, 0.4923, 0.7466], ["Ga", 0.5296, 0.9707, 0.6247], ["O", 0.2999, 0.2931, 0.8793], ["Ga", 0.0488, 0.7796, 0.5883], ["O", 0.3885, 0.5945, 0.6368], ["O", 0.0537, 0.052, 0.6555], ["O", 0.5877, 0.1242, 0.8592], ["O", 0.5252, 0.4495, 0.473], ["Ga", 0.3824, 0.1578, 0.5187], ["O", 0.8342, 0.7484, 0.477], ["O", 0.9116, 0.7368, 0.7757], ["O", 0.1536, 0.0395, 0.8607], ["O", 0.7996, 0.5001, 0.5545], ["O", 0.2424, 0.3289, 0.7118], ["O", 0.1535, 0.8715, 0.805], ["O", 0.7523, 0.2727, 0.6872], ["Ga", 0.2936, 0.2974, 0.8214], ["O", 0.6593, 0.6655, 0.6325], ["O", 0.1735, 0.4786, 0.4867], ["O", 0.4575, 0.5271, 0.7291], ["O", 0.8009, 0.238, 0.7798], ["O", 0.9805, 0.3863, 0.7191], ["Y", 0.5127, 0.6545, 0.6863], ["O", 0.0093, 0.6626, 0.5497], ["O", 0.0966, 0.6541, 0.4416], ["O", 0.4308, 0.8198, 0.9749], ["Ga", 0.3541, 0.8639, 0.9265], ["Ga", 0.8006, 0.3951, 0.6493], ["O", 0.7559, 0.491, 0.9443], ["O", 0.4605, 0.3255, 0.6331], ["Ga", 0.7438, 0.839, 0.5142], ["Ga", 0.1783, 0.041, 0.8021], ["O", 0.1137, 0.649, 0.9935], ["Y", 0.3959, 0.2334, 0.6888], ["O", 0.1293, 0.6048, 0.776], ["O", 0.0286, 0.705, 0.857], ["Ga", 0.693, 0.3078, 0.7411], ["Y", 0.2237, 0.0354, 0.617], ["O", 0.7454, 0.9953, 0.9444], ["O", 0.746, 0.2204, 0.579], ["Y", 0.8919, 0.3318, 0.5458], ["Ga", 0.1926, 0.7214, 0.6805], ["O", 0.0609, 0.0747, 0.761], ["Y", 0.5269, 0.1157, 0.7956], ["O", 0.7357, 0.7119, 0.5492]]}, "structure_after_r2scan": {"lattice_angstrom": [[11.106, 0.0, 0.0], [0.0, 11.106, 0.0], [0.0, 0.0, 31.937]], "sites_fractional": [["Si", 0.0392, 0.022, 0.4346], ["Ge", 0.2504, 0.2292, 0.4334], ["Si", 0.0558, 0.5108, 0.4518], ["Ge", 0.2287, 0.7445, 0.4452], ["Si", 0.5407, 0.9947, 0.4537], ["Ge", 0.7398, 0.2285, 0.4374], ["Si", 0.5379, 0.5203, 0.4304], ["Ge", 0.7535, 0.722, 0.4274], ["Si", 0.1203, 0.3791, 0.3944], ["Ge", 0.3954, 0.1126, 0.3916], ["Si", 0.1343, 0.8764, 0.3922], ["Ge", 0.3746, 0.6297, 0.3962], ["Si", 0.6306, 0.3721, 0.3904], ["Ge", 0.8855, 0.1205, 0.3939], ["Si", 0.6189, 0.8763, 0.394], ["Ge", 0.8981, 0.6156, 0.3864], ["Si", 0.0018, 0.2517, 0.3495], ["Ge", 0.252, 0.0033, 0.3478], ["Si", 0.0113, 0.7571, 0.3475], ["Ge", 0.2504, 0.5022, 0.35], ["Si", 0.5051, 0.2491, 0.3479], ["Ge", 0.7475, 0.0006, 0.3498], ["Si", 0.4989, 0.7481, 0.3497], ["Ge", 0.7524, 0.4981, 0.3468], ["Si", 0.1223, 0.125, 0.3043], ["Ge", 0.3778, 0.375, 0.3043], ["Si", 0.1223, 0.625, 0.3043], ["Ge", 0.3778, 0.875, 0.3043], ["Si", 0.6223, 0.125, 0.3043], ["Ge", 0.8778, 0.375, 0.3043], ["Si", 0.6223, 0.625, 0.3043], ["Ge", 0.8778, 0.875, 0.3043], ["Si", 0.0027, 0.0, 0.2608], ["Ge", 0.2472, 0.25, 0.2608], ["Si", 0.0027, 0.5, 0.2608], ["Ge", 0.2472, 0.75, 0.2608], ["Si", 0.5027, 0.0, 0.2608], ["Ge", 0.7472, 0.25, 0.2608], ["Si", 0.5027, 0.5, 0.2608], ["Ge", 0.7472, 0.75, 0.2608], ["Si", 0.1223, 0.375, 0.2173], ["Ge", 0.3778, 0.125, 0.2173], ["Si", 0.1223, 0.875, 0.2173], ["Ge", 0.3778, 0.625, 0.2173], ["Si", 0.6223, 0.375, 0.2173], ["Ge", 0.8778, 0.125, 0.2173], ["Si", 0.6223, 0.875, 0.2173], ["Ge", 0.8778, 0.625, 0.2173], ["Si", 0.0027, 0.25, 0.1739], ["Ge", 0.2472, 0.0, 0.1739], ["Si", 0.0027, 0.75, 0.1739], ["Ge", 0.2472, 0.5, 0.1739], ["Si", 0.5027, 0.25, 0.1739], ["Ge", 0.7472, 0.0, 0.1739], ["Si", 0.5027, 0.75, 0.1739], ["Ge", 0.7472, 0.5, 0.1739], ["Si", 0.1223, 0.125, 0.1304], ["Ge", 0.3778, 0.375, 0.1304], ["Si", 0.1223, 0.625, 0.1304], ["Ge", 0.3778, 0.875, 0.1304], ["Si", 0.6223, 0.125, 0.1304], ["Ge", 0.8778, 0.375, 0.1304], ["Si", 0.6223, 0.625, 0.1304], ["Ge", 0.8778, 0.875, 0.1304], ["Si", 0.9939, 0.0052, 0.0881], ["Ge", 0.2513, 0.2475, 0.0854], ["Si", 0.9988, 0.4991, 0.086], ["Ge", 0.244, 0.7548, 0.0875], ["Si", 0.5004, 0.0015, 0.0865], ["Ge", 0.7393, 0.2558, 0.0835], ["Si", 0.4989, 0.502, 0.0869], ["Ge", 0.7496, 0.7482, 0.0875], ["Si", 0.1192, 0.371, 0.0434], ["Ge", 0.3799, 0.1204, 0.0391], ["Si", 0.1032, 0.8709, 0.0466], ["Ge", 0.3793, 0.6337, 0.0449], ["Si", 0.5976, 0.3735, 0.0383], ["Ge", 0.877, 0.1308, 0.0415], ["Si", 0.6245, 0.8755, 0.046], ["Ge", 0.8735, 0.6236, 0.0413], ["Si", 0.0209, 0.2318, 0.9984], ["Ge", 0.2134, 0.0089, 0.0055], ["Si", 0.9919, 0.7522, 0.9985], ["Ge", 0.2251, 0.5268, 0.0066], ["Si", 0.4808, 0.2482, 0.9887], ["Ge", 0.7631, 0.9824, 0.0006], ["Si", 0.5186, 0.7443, 0.0033], ["Ge", 0.7159, 0.5204, 0.9999], ["O", 0.5715, 0.1064, 0.6458], ["Ga", 0.0712, 0.738, 0.7724], ["O", 0.6249, 0.9228, 0.4911], ["Ga", 0.7758, 0.3456, 0.8255], ["O", 0.6025, 0.8951, 0.8244], ["O", 0.2544, 0.5348, 0.8715], ["Ga", 0.8808, 0.3905, 0.923], ["Ga", 0.7137, 0.1005, 0.6763], ["O", 0.259, 0.509, 0.9519], ["O", 0.6419, 0.9256, 0.5869], ["O", 0.13, 0.3121, 0.8099], ["O", 0.1721, 0.7545, 0.6235], ["O", 0.7034, 0.4532, 0.7486], ["O", 0.2473, 0.6076, 0.5477], ["O", 0.8325, 0.9437, 0.5442], ["O", 0.9046, 0.433, 0.8052], ["O", 0.8145, 0.7793, 0.694], ["O", 0.306, 0.3701, 0.5697], ["O", 0.6085, 0.6415, 0.981], ["Ga", 0.1067, 0.527, 0.5375], ["O", 0.9279, 0.894, 0.8761], ["O", 0.6824, 0.5996, 0.8401], ["O", 0.3363, 0.7511, 0.6975], ["O", 0.4228, 0.019, 0.4832], ["Y", 0.2486, 0.1071, 0.9115], ["O", 0.4979, 0.451, 0.9014], ["O", 0.9448, 0.2881, 0.9609], ["O", 0.4145, 0.6739, 0.8082], ["O", 0.8791, 0.8692, 0.9914], ["O", 0.2481, 0.1165, 0.5556], ["Y", 0.075, 0.491, 0.8355], ["O", 0.6388, 0.6202, 0.444], ["Ga", 0.9942, 0.997, 0.5327], ["Ga", 0.3933, 0.9033, 0.7069], ["O", 0.7309, 0.7748, 0.9021], ["O", 0.8602, 0.5249, 0.6685], ["Y", 0.8273, 0.7373, 0.8395], ["O", 0.9235, 0.2976, 0.6302], ["O", 0.6187, 0.1233, 0.4544], ["O", 0.7474, 0.0013, 0.7216], ["O", 0.0056, 0.4705, 0.9004], ["O", 0.1243, 0.1363, 0.98], ["O", 0.8913, 0.7833, 0.6151], ["Ga", 0.8577, 0.8597, 0.9283], ["O", 0.4015, 0.9905, 0.9007], ["O", 0.227, 0.7783, 0.8902], ["Y", 0.9879, 0.2417, 0.7716], ["Y", 0.6165, 0.6103, 0.9053], ["Ga", 0.9788, 0.1377, 0.6239], ["O", 0.3337, 0.0291, 0.6773], ["Ga", 0.5107, 0.7995, 0.7908], ["O", 0.0645, 0.3812, 0.5608], ["Y", 0.5921, 0.9395, 0.8943], ["O", 0.6029, 0.7333, 0.747], ["O", 0.0853, 0.793, 0.716], ["Ga", 0.6543, 0.5513, 0.5814], ["O", 0.4405, 0.9286, 0.7609], ["Ga", 0.8063, 0.6739, 0.6497], ["O", 0.5883, 0.2011, 0.9594], ["Ga", 0.6801, 0.8503, 0.7162], ["Ga", 0.1799, 0.2623, 0.5722], ["O", 0.7894, 0.2352, 0.4915], ["O", 0.5449, 0.1983, 0.7416], ["Ga", 0.8472, 0.6047, 0.5188], ["O", 0.9815, 0.9723, 0.4777], ["O", 0.1542, 0.5485, 0.6857], ["Y", 0.3543, 0.458, 0.5104], ["Y", 0.6001, 0.2769, 0.8951], ["O", 0.1485, 0.2096, 0.6263], ["Ga", 0.0871, 0.8541, 0.8619], ["O", 0.6112, 0.34, 0.8234], ["O", 0.6566, 0.4013, 0.6186], ["O", 0.0911, 0.9057, 0.5662], ["O", 0.4917, 0.5346, 0.566], ["O", 0.1369, 0.1235, 0.4496], ["Ga", 0.3407, 0.6723, 0.8599], ["O", 0.98, 0.7466, 0.9459], ["Y", 0.9605, 0.9403, 0.7072], ["Ga", 0.584, 0.2431, 0.6028], ["O", 0.3695, 0.3991, 0.7968], ["O", 0.3683, 0.2884, 0.9589], ["O", 0.9391, 0.4971, 0.4839], ["Y", 0.1139, 0.6216, 0.9209], ["Y", 0.354, 0.7048, 0.5885], ["O", 0.4593, 0.7364, 0.8941], ["Ga", 0.4093, 0.44, 0.6076], ["O", 0.3126, 0.2654, 0.4849], ["O", 0.2286, 0.9421, 0.9549], ["Y", 0.8853, 0.5326, 0.743], ["O", 0.3875, 0.8972, 0.6028], ["Ga", 0.7994, 0.9202, 0.6014], ["O", 0.3158, 0.1206, 0.8015], ["Ga", 0.3412, 0.4122, 0.9136], ["Y", 0.6717, 0.0984, 0.5265], ["Y", 0.0917, 0.3738, 0.6671], ["O", 0.5473, 0.8674, 0.6776], ["O", 0.8339, 0.0379, 0.6411], ["O", 0.5073, 0.1809, 0.5518], ["O", 0.7934, 0.3134, 0.8821], ["Y", 0.545, 0.5042, 0.7934], ["O", 0.9859, 0.1368, 0.5642], ["Y", 0.2702, 0.4788, 0.7432], ["Ga", 0.5261, 0.9516, 0.6257], ["O", 0.3031, 0.2763, 0.8797], ["Ga", 0.0397, 0.7627, 0.5874], ["O", 0.3804, 0.5756, 0.6384], ["O", 0.0548, 0.0132, 0.655], ["O", 0.5852, 0.1115, 0.8626], ["O", 0.5042, 0.4514, 0.4726], ["Ga", 0.3731, 0.14, 0.5188], ["O", 0.8218, 0.7404, 0.4794], ["O", 0.9047, 0.7195, 0.7756], ["O", 0.1465, 0.0225, 0.8602], ["O", 0.7838, 0.4806, 0.5524], ["O", 0.2458, 0.3164, 0.7065], ["O", 0.148, 0.8526, 0.8048], ["O", 0.7443, 0.2577, 0.6904], ["Ga", 0.2884, 0.2787, 0.8218], ["O", 0.6517, 0.6445, 0.6327], ["O", 0.1655, 0.4741, 0.4848], ["O", 0.4556, 0.5129, 0.7292], ["O", 0.793, 0.2217, 0.7836], ["O", 0.9806, 0.3653, 0.7218], ["Y", 0.5081, 0.6404, 0.6861], ["O", 0.9931, 0.6434, 0.5506], ["O", 0.0869, 0.6486, 0.4391], ["O", 0.4591, 0.832, 0.969], ["Ga", 0.3486, 0.8503, 0.9259], ["Ga", 0.7904, 0.3775, 0.6515], ["O", 0.7537, 0.4842, 0.9457], ["O", 0.4499, 0.3016, 0.6345], ["Ga", 0.7284, 0.8255, 0.5181], ["Ga", 0.1739, 0.0227, 0.8018], ["O", 0.114, 0.6435, 0.9926], ["Y", 0.4012, 0.2106, 0.6925], ["O", 0.1188, 0.5806, 0.7748], ["O", 0.0246, 0.6847, 0.8553], ["Ga", 0.6845, 0.2884, 0.7451], ["Y", 0.2191, 0.0035, 0.6151], ["O", 0.7409, 0.9846, 0.9444], ["O", 0.7328, 0.2017, 0.5791], ["Y", 0.8762, 0.3113, 0.5481], ["Ga", 0.1831, 0.7064, 0.6794], ["O", 0.0554, 0.056, 0.7609], ["Y", 0.5224, 0.0845, 0.8], ["O", 0.7165, 0.6908, 0.5489]]}, "definitions": "The barrier for holes is the channel's valence edge less the insulator's, and that for electrons is the insulator's conduction edge less the channel's. By our own rule, the glass's valence edge passes over one filled level for every 20 anions, which in oxides usually puts it 0.2 to 0.7 eV under the highest, and with nitrogen can put it further. Its conduction edge passes over up to as many empty levels that are spread over fewer than ten atoms.", "run_times": ["r²SCAN and HSE06 on the channel's crystal in our DFT code (8 atoms): 40 s on 16 vCPUs (AMD EPYC).", "melt, quench and vibrations of the glass with PET-MAD, 6 runs (110 atoms): 1,584 to 2,793 s each on 4 vCPUs (AMD EPYC).", "r²SCAN relaxation of the glass in our DFT code, 6 runs (110 atoms): 148 to 642 s each on 16 vCPUs (AMD EPYC).", "levels of the glass in our DFT code, once with HSE06 and twice with dielectric-dependent PBE0, 6 runs (110 atoms): 291 to 576 s each on 16 vCPUs (AMD EPYC).", "melt and quench of the insulator on the channel with PET-MAD, 10 runs (234 atoms): 599 to 1,434 s each on 16 vCPUs (AMD EPYC, Intel Xeon).", "r²SCAN relaxation of the stack in our DFT code, 10 runs (234 atoms): 164 to 559 s each on 16 vCPUs (AMD EPYC, Intel Xeon)."]}